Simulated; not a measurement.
{"formula": "C26H38Cl2N2O4Ru2", "space_group": "P-1", "property": "relaxed structure and formation energy", "method": {"name": "r²SCAN+rVV10", "program": "dft", "known_error": "On molecular and organic crystals with hydrogen in our tests, none with a Hubbard U, it put 14 formation energies 0.1 eV per atom below their measured enthalpies, and made volumes 5% too small, on average. Its competing phases and elements may have used any of our builds. Put on one zero, their energies agreed within 0.13 meV per atom in nine of ten, but about one magnetic run in fifty ended in another state."}, "notes": ["The hull is built from a list of measured and predicted phases of these elements, in the same method. Most of those were relaxed by a learned potential and then loosely by DFT, which in a few left the potential's cell as it was.", "In our tests the cohesive energies of 22 transition metals missed by 0.4 eV per atom on average, and a compound carries its elements' errors in proportion.", "The formation energy leaves out zero-point energy, which matters with so much hydrogen.", "The cohesive energy is relative to free atoms, and not to free molecules.", "An organic compound can lie far above the hull and still keep, since its bonds change only over high barriers.", "The groups are judged by their atoms' distances, and leave out bonds to metals.", "A label such as H1 counts that element's sites, in the structure's order.", "The formation energy is relative to N₂ molecules, H₂ molecules, hcp Ru, graphite, O₂ molecules and Cl₂ molecules.", "Our list of phases has no other structure of this formula, so none was compared.", "In a crystal of molecules, the gap in r²SCAN+rVV10 was typically 35 to 45% narrower than by G₀W₀ in our tests."], "structure": {"cell": {"a": 8.332, "b": 9.388, "c": 10.225, "alpha": 71.55, "beta": 71.08, "gamma": 64.92}, "sites": [["N", "2i", 0.0521, 0.4818, 0.0492], ["H", "2i", 0.0374, 0.4615, 0.3547], ["H", "2i", 0.043, 0.0898, 0.315], ["H", "2i", 0.1115, 0.9821, 0.0854], ["H", "2i", 0.1199, 0.1241, 0.4413], ["H", "2i", 0.194, 0.029, 0.8111], ["H", "2i", 0.2133, 0.9322, 0.3988], ["H", "2i", 0.253, 0.5306, 0.5396], ["H", "2i", 0.2393, 0.4981, 0.7229], ["H", "2i", 0.3044, 0.2915, 0.4348], ["H", "2i", 0.3488, 0.4714, 0.2439], ["H", "2i", 0.3561, 0.0424, 0.1547], ["H", "2i", 0.3715, 0.1979, 0.732], ["H", "2i", 0.3778, 0.0949, 0.5366], ["H", "2i", 0.423, 0.0927, 0.2774], ["H", "2i", 0.4515, 0.4329, 0.6065], ["H", "2i", 0.4303, 0.8262, -0.0075], ["H", "2i", 0.4967, 0.7555, 0.1563], ["H", "2i", 0.4709, 0.3835, 0.9407], ["H", "2i", 0.521, 0.21, 0.4741], ["Ru", "2i", 0.0671, 0.6812, 0.0863], ["C", "2i", 0.0523, 0.5771, 0.3063], ["C", "2i", 0.0777, 0.1367, 0.7885], ["C", "2i", 0.0971, 0.8702, 0.1502], ["C", "2i", 0.1052, 0.2829, 0.7077], ["C", "2i", 0.1396, 0.3263, 0.0836], ["C", "2i", 0.1618, 0.0615, 0.3554], ["C", "2i", 0.2306, 0.5814, 0.2429], ["C", "2i", 0.2537, 0.7279, 0.1635], ["C", "2i", 0.2962, 0.2827, 0.6512], ["C", "2i", 0.3076, 0.1092, 0.2385], ["C", "2i", 0.3093, 0.4457, 0.6294], ["C", "2i", 0.3805, 0.2153, 0.5164], ["C", "2i", 0.438, 0.7316, 0.0876], ["O", "2i", 0.1359, 0.2226, 0.0299], ["O", "2i", 0.2408, 0.2796, 0.1784], ["Cl", "2i", 0.2633, 0.7048, 0.8504]], "relaxed_in": "r²SCAN+rVV10", "before_relaxation": {"source": "a measured one from the Crystallography Open Database", "space_group": "P-1", "cell": {"a": 8.534, "b": 9.443, "c": 10.401, "alpha": 71, "beta": 70.61, "gamma": 65.19}, "sites": [["N", "2i", 0.0524, 0.4813, 0.048], ["H", "2i", 0.0357, 0.4759, 0.3545], ["H", "2i", 0.0584, 0.0862, 0.3156], ["H", "2i", 0.1145, 0.9644, 0.0953], ["H", "2i", 0.1256, 0.122, 0.4242], ["H", "2i", 0.1706, 0.0444, 0.8037], ["H", "2i", 0.2079, 0.9474, 0.3916], ["H", "2i", 0.2362, 0.5242, 0.561], ["H", "2i", 0.2568, 0.4859, 0.7174], ["H", "2i", 0.309, 0.2787, 0.4545], ["H", "2i", 0.325, 0.4826, 0.2512], ["H", "2i", 0.3409, 0.0489, 0.1611], ["H", "2i", 0.359, 0.2113, 0.7297], ["H", "2i", 0.3769, 0.104, 0.5503], ["H", "2i", 0.4083, 0.0845, 0.27], ["H", "2i", 0.429, 0.4403, 0.5943], ["H", "2i", 0.4288, 0.8088, 0.0004], ["H", "2i", 0.4828, 0.7512, 0.1474], ["H", "2i", 0.489, 0.378, 0.9344], ["H", "2i", 0.4989, 0.2121, 0.4908], ["Ru", "2i", 0.0679, 0.6801, 0.0835], ["C", "2i", 0.0505, 0.5745, 0.3021], ["C", "2i", 0.0716, 0.1402, 0.7919], ["C", "2i", 0.0996, 0.8656, 0.1468], ["C", "2i", 0.1029, 0.2851, 0.7124], ["C", "2i", 0.137, 0.3263, 0.0808], ["C", "2i", 0.1613, 0.0622, 0.3517], ["C", "2i", 0.2254, 0.578, 0.24], ["C", "2i", 0.2511, 0.7241, 0.1614], ["C", "2i", 0.2913, 0.2844, 0.6568], ["C", "2i", 0.3036, 0.1102, 0.2339], ["C", "2i", 0.3045, 0.4484, 0.63], ["C", "2i", 0.3767, 0.2134, 0.5264], ["C", "2i", 0.4344, 0.7268, 0.0872], ["O", "2i", 0.1319, 0.2227, 0.0296], ["O", "2i", 0.2376, 0.2803, 0.1732], ["Cl", "2i", 0.2602, 0.7072, 0.8514]]}}, "values": {"formation_energy_eV_per_atom": -0.222, "energy_above_hull_meV_per_atom": 161, "cohesive_energy_eV_per_atom": 4.63, "band_gap_eV": 2.21, "gap_is_direct": false, "least_direct_gap_eV": 2.24, "density_g_per_cm3": 1.77, "volume_Å3_per_atom": 9.06, "magnetic_order": "none", "covalent_groups_of_non_metals_per_formula_unit": {"C6H10N2O4": 1, "C10H14": 2}, "dimensions_of_bonding": 0, "is_polar": false, "nearest_neighbours_Å": {"H–C": 1.08, "C–O": 1.27, "N–C": 1.31, "C–C": 1.41, "N–Ru": 2.08, "Ru–Cl": 2.44}, "neighbours": {"N": "1 C at 1.31 Å, 1 N at 1.41 Å (C–N–N 111°) and 1 Ru at 2.08 Å", "H1, H2, H3, H4, H5, H6, H7, H8, H9, H10, H11, H12, H13, H14, H15, H16, H17, H18 and H19": "1 C at 1.08 to 1.10 Å", "Ru": "1 N at 2.08 Å, 1 O at 2.10 Å, 6 C at 2.14 to 2.20 Å and 1 Cl at 2.44 Å [1 more C at 2.85 Å]", "C1, C2, C3 and C7": "1 H at 1.08 to 1.09 Å, 2 C at 1.41 to 1.43 Å (C–C–C 120 to 122°) and 1 Ru at 2.14 to 2.20 Å", "C4 and C8": "3 C at 1.42 to 1.51 Å and 1 Ru at 2.17 to 2.20 Å", "C5": "2 O at 1.27 and 1.34 Å and 1 N at 1.31 Å", "C6, C11, C12 and C13": "3 H at 1.09 Å and 1 C at 1.49 to 1.53 Å", "C9": "1 H at 1.10 Å and 3 C (1 at 1.51, 1 at 1.52 and 1 at 1.53 Å)", "C10": "2 H at 1.09 Å (109° apart), 1 O at 1.45 Å and 1 C at 1.51 Å (O–C–C 111°)", "O1": "1 C at 1.27 Å and 1 Ru at 2.10 Å (C–O–Ru 113°)", "O2": "2 C at 1.34 and 1.45 Å (116° apart)", "Cl": "1 Ru at 2.44 Å"}, "lowest_mixture_of_other_formulas": [{"formula": "CH4", "space_group": "I-43m", "share_of_atoms": 0.372, "formation_energy_eV_per_atom": -0.258, "structure_is_from": "the Materials Project"}, {"formula": "C", "share_of_atoms": 0.277}, {"formula": "H2O", "space_group": "R-3", "share_of_atoms": 0.162, "formation_energy_eV_per_atom": -1.067, "structure_is_from": "the Materials Project"}, {"formula": "NH4Cl", "space_group": "P-43m", "share_of_atoms": 0.162, "formation_energy_eV_per_atom": -0.706, "structure_is_from": "the Materials Project"}, {"formula": "Ru", "share_of_atoms": 0.027}], "energy_above_that_mixture_meV_per_atom": 161}, "measured": ["Measured at 100 K: a = 8.534 Å, b = 9.443 Å, c = 10.401 Å, α = 71.00°, β = 70.61° and γ = 65.19° (Garci et al., Organometallics, 2014; COD 4084007). The relaxed volume is 4.3% smaller. In the measured cell, the relaxed fractional coordinates put every atom but H within 0.10 Å of its measured place, and every H within 0.24 Å. A measured place of H is often rough, above all where it was found with X-rays, which hardly see H and put it too near the atom that it is bonded to."], "notes_on_the_results": {"notes": ["DFT reaches this structure both by itself and after a learned potential has taken the relaxation's first steps. No distortion of lower symmetry was looked for, except any that an order of spins or orbitals brings, so the crystal may be unstable against one.", "The strongest bonds, judged by their lengths, form separate Ru₂C₂₆O₄N₂H₃₈Cl₂ groups, and the shortest contact between those is H–H at 2.06 Å. Between atoms other than H it is C–O at 3.13 Å.", "No moments survive from a start with parallel spins.", "The band gap is indirect, from the zone-boundary point k = (0, 0, 0.5) to the zone-boundary point k = (0.5, 0, 0.5). The least direct gap lies at the zone-boundary point k = (0.5, 0, 0.5). Here k is in the reciprocal axes of the conventional cell."]}, "run_times": {"relaxation_and_ground_state": ["The learned potential PET-MAD, first guess at the structure, which DFT may not use (74 atoms): 56 s on 4 vCPUs (AMD EPYC).", "r²SCAN+rVV10 single point, 2 runs (74 atoms, 18 k-points, spin-polarised): 15 to 21 s each on 16 vCPUs (AMD EPYC).", "r²SCAN+rVV10 relaxation, 3 runs (74 atoms): from 27 s (60 k-points, 2 steps) to 66 s (18 k-points, 15 steps) on 16 vCPUs (AMD EPYC), summing to 2.0 min.", "r²SCAN+rVV10 single point with band energies, 2 runs (74 atoms, 18 k-points): 19 s (bands at 31 k-points) and 30 s (bands at 70 k-points) on 16 vCPUs (AMD EPYC).", "Together these used 59 vCPU-minutes."]}}